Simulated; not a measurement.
{"formula": "BaSnOTe", "space_group": "Pnma", "property": "effective masses", "method": {"name": "r²SCAN+rVV10 without spin–orbit coupling or phonons, as the bare bands' conductivity masses, averaged over each edge's carriers at 300 K", "program": "The DFT code and BoltzTraP2 26.3.1", "known_error": "In our tests against HSE06 with spin–orbit coupling, r²SCAN's mean masses were 8% off for the electrons of 12 semiconductors and 13% off for the holes of nine, which were mostly too light."}, "notes": ["A carrier's mass is the harmonic mean over directions.", "The distance to the next band is the least at one k-point, among the states within 0.1 eV of the edge.", "Spin–orbit coupling on its heavy atoms can change the masses markedly.", "The remaining notes are on the crystal's structure and ground state.", "The gap in r²SCAN+rVV10 is typically 20 to 30% too narrow, by our tests."], "structure": {"cell": {"a": 8.178, "b": 4.512, "c": 12.079}, "sites": [["Ba", "4c", 0.1869, 0.25, 0.0576], ["Sn", "4c", 0.0744, 0.25, 0.7468], ["O", "4c", 0.4713, 0.25, 0.6027], ["Te", "4c", 0.1472, 0.25, 0.3503]], "relaxed_in": "r²SCAN+rVV10", "starting_structure": "a calculated one from the Open Quantum Materials Database"}, "values": {"electron_mass_mₑ": 0.27, "electron_masses_by_direction_mₑ": {"along b": 0.14, "along a": 0.3, "along c": 2.4}, "electron_density_of_states_mass_mₑ": 0.44, "effective_density_of_conduction_states_at_300_K_per_cm3": 7.3e+18, "conduction_bottom_at": "Γ", "distance_to_the_next_conduction_band_eV": 0.04, "hole_mass_mₑ": 0.56, "hole_masses_by_direction_mₑ": {"along b": 0.25, "along a": 0.8, "along c": 8.9}, "hole_density_of_states_mass_mₑ": 1.5, "effective_density_of_valence_states_at_300_K_per_cm3": 4.5e+19, "valence_top_at": "Γ", "distance_to_the_next_valence_band_eV": 0.0}, "ground_state": {"method": "r²SCAN+rVV10", "program": "dft", "energy_above_hull_meV_per_atom": 44, "magnetic_order": "none"}, "run_times": {"this_property": ["r²SCAN+rVV10 single point with band energies, 6 runs (16 atoms, 30 k-points): from 12 s (bands at 36 k-points) to 32 s (bands at 320 k-points) on 16 vCPUs (AMD EPYC), summing to 2.5 min.", "BoltzTraP2, band interpolation and Boltzmann transport (16 atoms, 5 bands, 686 irreducible k-points): 10 s on 4 vCPUs (AMD EPYC).", "Together these used 40 vCPU-minutes."]}}